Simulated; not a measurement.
{"series": "Guests in Nb, between the sites", "what_changes": "the guest", "about": "These values are gathered from the members' own records, and the series may have further members that aren't given here. A pair of members is compared in the methods that have both. The methods disagree on it if two put it in opposite orders, each by more than any stated margin, and it's otherwise too close to tell if one is within that margin. Signs are counted likewise. A percentage is null where the mean size is within the margin. Agreement between methods doesn't show that they're right.", "quantities": [{"quantity": "the solution energy from the guest's element, in eV", "methods_and_checks": ["Calculated in the DFT code at 0 K, at r²SCAN's structures, which began from a learned potential's search. The other methods are single points. These solution energies haven't been checked against measurements."], "members": [{"member": "Li", "r²SCAN": 3.34, "PBEsol": 3.58, "RPBE": 3.4, "optB86b-vdW": 3.53}, {"member": "Be", "r²SCAN": 2.02, "PBEsol": 2.25, "RPBE": 2.02, "optB86b-vdW": 2.17}, {"member": "Si", "r²SCAN": 1.32, "PBEsol": 1.64, "RPBE": 1.51, "optB86b-vdW": 1.71}, {"member": "Cr", "r²SCAN": 3.18, "PBEsol": 3.18, "RPBE": 2.99, "optB86b-vdW": 3.09}, {"member": "Mn", "r²SCAN": 2.71, "PBEsol": 2.53, "RPBE": 2.42, "optB86b-vdW": 2.45}, {"member": "Fe", "r²SCAN": 2.6, "PBEsol": 2.27, "RPBE": 2.23, "optB86b-vdW": 2.23}, {"member": "Co", "r²SCAN": 2.06, "PBEsol": 2.09, "RPBE": 1.97, "optB86b-vdW": 2.03}, {"member": "Cu", "r²SCAN": 2.72, "PBEsol": 3.05, "RPBE": 2.85, "optB86b-vdW": 2.98}, {"member": "Zn", "r²SCAN": 2.78, "PBEsol": 3.18, "RPBE": 3.02, "optB86b-vdW": 3.11}, {"member": "Ru", "r²SCAN": 2.27, "PBEsol": 2.77, "RPBE": 2.42, "optB86b-vdW": 2.65}, {"member": "Rh", "r²SCAN": 1.85, "PBEsol": 2.32, "RPBE": 2.0, "optB86b-vdW": 2.22}, {"member": "Pd", "r²SCAN": 2.35, "PBEsol": 2.7, "RPBE": 2.48, "optB86b-vdW": 2.65}, {"member": "Ag", "r²SCAN": 4.1, "PBEsol": 4.36, "RPBE": 4.21, "optB86b-vdW": 4.32}, {"member": "Ir", "r²SCAN": 1.7, "PBEsol": 2.29, "RPBE": 1.9, "optB86b-vdW": 2.15}], "agreement": {"margin": 0.05, "PBEsol against r²SCAN": {"on_each_member's_sign": {"agree": 14, "disagree": 0}, "on_each_pair's_order": {"agree": 75, "disagree": 8, "too_close_to_tell": 8}, "mean_difference": 0.229, "mean_absolute_difference_as_percent_of_the_mean_size": 12.1, "mean_absolute_difference_in_changes_between_members_as_percent_of_their_mean_size": 35.6}, "RPBE against r²SCAN": {"on_each_member's_sign": {"agree": 14, "disagree": 0}, "on_each_pair's_order": {"agree": 82, "disagree": 3, "too_close_to_tell": 6}, "mean_difference": 0.03, "mean_absolute_difference_as_percent_of_the_mean_size": 6.6, "mean_absolute_difference_in_changes_between_members_as_percent_of_their_mean_size": 25.4}, "optB86b-vdW against r²SCAN": {"on_each_member's_sign": {"agree": 14, "disagree": 0}, "on_each_pair's_order": {"agree": 78, "disagree": 6, "too_close_to_tell": 7}, "mean_difference": 0.164, "mean_absolute_difference_as_percent_of_the_mean_size": 10.8, "mean_absolute_difference_in_changes_between_members_as_percent_of_their_mean_size": 34.2}}}, {"quantity": "the migration barrier as an interstitial, along the easiest direction, in eV", "methods_and_checks": ["Calculated in the DFT code at 0 K, at r²SCAN's structures, which began from a learned potential's search. The other methods are single points. Fast diffusers' activation energies in Ti and Zr were on average 24% off the measured ones. That misses our mark for the values."], "members": [{"member": "Li", "note": "Its own record lists a doubt.", "r²SCAN": 0.02, "PBEsol": 0.01, "RPBE": 0.01, "optB86b-vdW": 0.01}, {"member": "Be", "r²SCAN": 0.21, "PBEsol": 0.25, "RPBE": 0.25, "optB86b-vdW": 0.25}, {"member": "Si", "r²SCAN": 0.28, "PBEsol": 0.27, "RPBE": 0.28, "optB86b-vdW": 0.28}, {"member": "Cr", "r²SCAN": 0.13, "PBEsol": 0.12, "RPBE": 0.12, "optB86b-vdW": 0.12}, {"member": "Mn", "note": "Its own record lists a doubt.", "r²SCAN": 0.14, "PBEsol": 0.12, "RPBE": 0.13, "optB86b-vdW": 0.12}, {"member": "Fe", "r²SCAN": 0.06, "PBEsol": 0.05, "RPBE": 0.05, "optB86b-vdW": 0.04}, {"member": "Co", "r²SCAN": 0.05, "PBEsol": 0.05, "RPBE": 0.05, "optB86b-vdW": 0.05}, {"member": "Cu", "r²SCAN": 0.04, "PBEsol": 0.04, "RPBE": 0.04, "optB86b-vdW": 0.04}, {"member": "Zn", "r²SCAN": 0.13, "PBEsol": 0.14, "RPBE": 0.12, "optB86b-vdW": 0.14}, {"member": "Ru", "r²SCAN": 0.12, "PBEsol": 0.1, "RPBE": 0.1, "optB86b-vdW": 0.1}, {"member": "Rh", "r²SCAN": 0.1, "PBEsol": 0.12, "RPBE": 0.11, "optB86b-vdW": 0.11}, {"member": "Pd", "r²SCAN": 0.21, "PBEsol": 0.22, "RPBE": 0.2, "optB86b-vdW": 0.21}, {"member": "Ag", "r²SCAN": 0.19, "PBEsol": 0.2, "RPBE": 0.17, "optB86b-vdW": 0.19}, {"member": "Ir", "r²SCAN": 0.05, "PBEsol": 0.07, "RPBE": 0.06, "optB86b-vdW": 0.07}], "agreement": {"margin": 0.05, "PBEsol against r²SCAN": {"on_each_member's_sign": {"agree": 9, "disagree": 0, "too_close_to_tell": 5}, "on_each_pair's_order": {"agree": 57, "disagree": 0, "too_close_to_tell": 34}, "mean_difference": 0.00214, "mean_absolute_difference_as_percent_of_the_mean_size": 11.0, "mean_absolute_difference_in_changes_between_members_as_percent_of_their_mean_size": 21.9}, "RPBE against r²SCAN": {"on_each_member's_sign": {"agree": 9, "disagree": 0, "too_close_to_tell": 5}, "on_each_pair's_order": {"agree": 58, "disagree": 0, "too_close_to_tell": 33}, "mean_difference": -0.00286, "mean_absolute_difference_as_percent_of_the_mean_size": 9.2, "mean_absolute_difference_in_changes_between_members_as_percent_of_their_mean_size": 17.6}, "optB86b-vdW against r²SCAN": {"on_each_member's_sign": {"agree": 9, "disagree": 0, "too_close_to_tell": 5}, "on_each_pair's_order": {"agree": 58, "disagree": 0, "too_close_to_tell": 33}, "mean_difference": 0.0, "mean_absolute_difference_as_percent_of_the_mean_size": 9.2, "mean_absolute_difference_in_changes_between_members_as_percent_of_their_mean_size": 20.6}}}]}